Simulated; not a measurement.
{"material": "I-43m Pd₁₆S₇(110) on Pm-3m TbHg(110)", "family": "joints between two conductors", "design": {"substrate": "TbHg", "film": "Pd16S7", "fit": 1}, "method": "One abrupt interface between two stoichiometric slabs in vacuum, at 0 K, with the film strained to the substrate. Indices are on the axes of each space group's standard setting. Each crystal was relaxed beforehand in r²SCAN+rVV10 in VASP. The learned potential PET-MAD ranked its faces and endings, and with D3 chose the arrangement, and but for magnetic metals and some other magnets set the film's thinning and inner displacements and each slab's far face, which DFT holds as they are. r²SCAN+rVV10 in our DFT code (PAW, 480 eV, dipole correction) relaxed up to 6 Å on each side of the interface, and the same atoms of each slab alone, for up to three pairs of endings. The values are those of the pair with the highest work of separation less the cost of its two cuts, which is the potential's less what the bare slabs gain in DFT.", "check_against_measurements": {"summary": "The works were compared with published values for 30 pairs. The 6 pairs of solid elements, whose values rest on estimated surface energies, were 0.27 J/m² off (root mean square), but the 24 of a metal on a carbide, nitride or boride, mostly measured as liquid drops and then raised by 28% (the median by which the solid metals' calculated surface energies exceed their liquids' measured surface tensions), were 1.3 J/m² too high on average, and their differences hardly beat predicting none (1.15 against 1.26 J/m²). The work functions of 41 faces, nearly all of elements, were 0.31 eV off, and 0.11 eV too low on average. Works between other compounds, and the distance, are unchecked. About a fifth of the library was added after this comparison: most of its magnets, ordered alloys and semimetals, every crystal of over 24 atoms, and those with Pr, Nd or a noble gas.", "properties": {"work of separation": {"bar": "missed, with an error in a change of 1.18 J/m², against a bar of 0.45 and 1.44 for predicting no change", "least_change_taken_as_resolved": "1.45 J/m²"}, "contact potential": {"bar": "missed, with an error in a change of 0.41 eV, against a bar of 0.30 and 0.82 for predicting no change", "least_change_taken_as_resolved": "0.45 eV"}}}, "known_limit": "Where our DFT code holds a lanthanide's 4f shell in the core, it uses pslibrary's PAW files with an added f projector. That projector was set by agreement with VASP, so a repeat in VASP isn't wholly independent.", "warnings": ["The 4f electrons of Tb are held in the core, as for a trivalent atom, by pslibrary's PAW files with an added f projector that was set by agreement with VASP.", "Nothing tests how far the two crystals would react in time, or whether this interface could be grown. Other faces, endings or oxygen contents can give very different values."], "caution": "Some of these results are doubtful; see the notes after them.", "substrate": {"formula": "TbHg", "space_group": "Pm-3m", "lattice_lengths_A": [3.695, 3.695, 3.695], "face": "(110)", "cells_in_the_ending": 1, "outer_planes_before_relaxing": "TbHg, TbHg at 2.6 Å", "on_the_relaxed_bare_face": "each element's outermost atom lies at a depth of 0.0 Å for Tb and 0.1 Å for Hg", "bare_work_function_eV": 3.73}, "film": {"formula": "Pd16S7", "space_group": "I-43m", "lattice_lengths_A": [8.956, 8.956, 8.956], "face": "(110)", "cells_in_the_ending": 1, "outer_planes_before_relaxing": "Pd₃, PdS at 0.6 Å, Pd₂ at 1.1 Å, S₂ at 1.7 Å", "on_the_relaxed_bare_face": "each element's outermost atom lies at a depth of 0.0 Å for Pd and 0.1 Å for S", "note": "The lattice lengths are the unstrained crystal's, and the bare levels the strained film's.", "bare_work_function_eV": 4.96}, "fit": "2 cells of Pd₁₆S₇(110) on 6 of TbHg(110), with [001] along [1-12], in 115.8 Å² and 152 atoms; the film is strained by +1.1% and +1.1% in the plane and −1.0% along its normal", "values": {"work_of_separation_J_per_m2": 3.38, "shortest_distance_across_A": 2.62, "contact_potential_eV": 1.23}, "standard_errors": {}, "definitions": {"work_of_separation_J_per_m2": "The energy to part the interface into two relaxed slabs, with the film still strained.", "shortest_distance_across_A": "The shortest distance between an atom of the substrate and one of the film.", "contact_potential_eV": "The film's work function less the substrate's, on the bare faces that join."}, "search": ["the learned potential PET-MAD, with D3's dispersion, relaxed 30 placings of 2 pairs of endings, and has a work of separation of 3.42 J/m² for this one", "TbHg ends, before relaxing and in one cell of its face, in TbHg, TbHg at 2.6 Å", "Pd₁₆S₇ ends, before relaxing and in one cell of its face, in Pd₃, PdS at 0.6 Å, Pd₂ at 1.1 Å, S₂ at 1.7 Å", "the potential has no spin, and was given Y in place of Tb"], "other_endings": ["in the same DFT with Pd₁₆S₇ ending in Pd₄S₃, Pd₃ at 1.5 Å, PdS at 2.1 Å, Pd₂ at 2.6 Å, which ranks 0.43 J/m² behind: contact potential +1.69 eV and work of separation 2.94 J/m², with a bare work function of 5.42 eV for Pd₁₆S₇ and S–Tb nearest across (its joined cell's furthest atom, of Tb, moved 0.90 Å; less sure, for a rearranged bare slab)"], "bonding": "shortest distance across 2.62 Å (Pd–Tb, the film's atom first); contacts within 1.17 times their covalent radii and 0.7 Å of both atoms' shortest: Pd–Tb 18.1 per nm² at 2.62–3.18 Å, S–Tb 6.0 per nm² at 2.67–3.12 Å, Pd–Hg 11.2 per nm² at 2.70–3.14 Å", "structure": {"cell_A": [[7.389, 5.225, 0.0], [-7.389, 10.45, 0.0], [0.0, 0.0, 38.4]], "symbols": "Tb Hg Tb Hg Tb Hg Tb Hg Tb Hg Tb Hg Tb Hg Tb Hg Tb Hg Tb Hg Tb Hg Tb Hg Tb Hg Tb Hg Tb Hg Tb Hg Tb Hg Tb Hg Tb Hg Tb Hg Tb Hg Tb Hg Tb Hg Tb Hg Tb Hg Tb Hg Tb Hg Tb Hg Tb Hg Tb Hg Pd Pd Pd Pd S S S Pd Pd Pd S Pd Pd Pd S S Pd Pd Pd S Pd Pd Pd Pd Pd Pd Pd S S S Pd Pd Pd S Pd Pd Pd S S Pd Pd Pd S Pd Pd Pd Pd Pd Pd Pd S S S Pd Pd Pd S Pd Pd Pd S S Pd Pd Pd S Pd Pd Pd Pd Pd Pd Pd S S S Pd Pd Pd S Pd Pd Pd S S Pd Pd Pd S Pd Pd Pd", "substrate_atoms": 60, "positions_from_the_learned_potential_A": [[3.69, 10.44, 7.42], [-1.85, 7.83, 7.4], [-3.69, 7.83, 10.03], [-1.85, 5.22, 10.0], [3.69, 10.45, 12.64], [-1.85, 7.84, 12.64], [-3.76, 7.82, 15.16], [-1.79, 5.22, 15.26], [-3.57, 5.33, 18.07], [-1.73, 7.65, 17.45], [-3.7, 10.44, 7.42], [-1.85, 13.05, 7.4], [-3.69, 13.05, 10.03], [-1.85, 10.45, 10.0], [-3.69, 10.45, 12.64], [-1.85, 13.06, 12.64], [3.64, 2.63, 15.21], [-1.75, 10.5, 15.25], [-3.49, 10.25, 17.84], [-2.05, 13.07, 17.76], [-0.0, 15.66, 7.42], [1.84, 2.6, 7.4], [0.0, 2.6, 10.03], [-5.54, 10.45, 10.0], [0.0, 0.0, 12.64], [1.85, 2.61, 12.64], [-0.03, 2.59, 15.24], [-5.61, 10.49, 15.42], [-7.21, 10.52, 18.56], [1.79, 2.74, 17.65], [-0.0, 5.21, 7.42], [1.84, 7.83, 7.4], [0.0, 7.83, 10.03], [1.84, 5.22, 10.0], [-0.0, 5.22, 12.64], [1.85, 7.84, 12.64], [-0.03, 7.84, 15.1], [1.72, 5.19, 15.44], [-0.06, 5.4, 19.28], [1.7, 7.61, 17.51], [-0.0, 10.44, 7.42], [1.84, 13.05, 7.4], [0.0, 13.05, 10.03], [1.84, 10.45, 10.0], [-0.0, 10.45, 12.64], [1.85, 13.06, 12.64], [-0.07, 13.16, 15.32], [1.87, 10.45, 15.25], [0.36, 10.57, 17.97], [-5.42, 7.93, 17.74], [3.69, 5.21, 7.42], [5.54, 7.83, 7.4], [3.7, 7.83, 10.03], [5.54, 5.22, 10.0], [3.69, 5.22, 12.64], [5.54, 7.84, 12.64], [3.62, 7.84, 15.19], [5.53, 5.27, 15.44], [3.62, 5.23, 18.07], [-1.94, 2.78, 17.54], [-1.95, 2.85, 29.62], [-0.33, 0.56, 29.64], [-5.3, 9.18, 30.56], [-2.89, 5.77, 30.56], [-4.81, 6.97, 30.7], [1.51, 8.72, 31.0], [-1.05, 12.32, 30.97], [0.68, 10.83, 30.49], [-0.13, 13.51, 29.22], [2.93, 9.18, 29.24], [-2.34, 8.68, 28.57], [2.14, 11.86, 28.41], [-4.51, 9.21, 28.0], [-2.58, 6.46, 27.99], [-2.87, 4.27, 27.61], [-6.68, 9.66, 27.59], [1.07, 9.24, 27.02], [-0.68, 11.72, 27.02], [-1.72, 9.13, 26.45], [1.49, 11.39, 26.28], [-0.75, 14.37, 25.95], [3.55, 8.3, 25.95], [-3.89, 7.6, 25.81], [0.91, 12.85, 24.42], [2.69, 10.34, 24.36], [-1.7, 4.02, 24.42], [-6.61, 10.94, 24.4], [-1.01, 9.62, 24.36], [-2.45, 6.2, 24.39], [-4.83, 9.45, 24.41], [-3.9, 7.66, 22.82], [3.71, 8.39, 22.59], [-0.85, 14.48, 22.86], [1.7, 11.41, 22.48], [-1.73, 9.18, 22.27], [-0.49, 11.87, 22.07], [1.14, 9.27, 21.93], [-6.85, 9.81, 21.12], [-2.61, 4.28, 20.67], [-2.54, 6.57, 20.54], [-4.76, 9.21, 20.58], [2.07, 11.64, 20.14], [-2.57, 8.8, 20.1], [2.52, 8.95, 19.68], [-0.1, 13.15, 19.66], [-1.57, 10.9, 19.77], [-1.95, 10.69, 29.62], [-0.33, 8.4, 29.64], [2.09, 6.56, 30.56], [-2.89, 13.61, 30.56], [2.58, 4.36, 30.7], [-5.88, 11.34, 31.0], [-1.05, 4.48, 30.97], [0.68, 3.0, 30.49], [-0.13, 5.67, 29.22], [-4.46, 11.8, 29.24], [5.05, 6.07, 28.57], [2.14, 4.03, 28.41], [2.88, 6.6, 28.0], [4.81, 3.85, 27.99], [-2.87, 12.1, 27.61], [0.71, 7.05, 27.59], [1.07, 1.4, 27.02], [-0.68, 3.89, 27.02], [5.67, 6.51, 26.45], [1.49, 3.55, 26.28], [-0.75, 6.53, 25.95], [-3.84, 10.91, 25.95], [3.5, 4.99, 25.81], [0.91, 5.0, 24.43], [2.63, 2.5, 24.43], [-1.69, 11.79, 24.47], [0.84, 8.3, 24.43], [-1.04, 1.84, 24.35], [4.94, 3.55, 24.45], [2.74, 6.99, 24.23], [3.56, 4.97, 22.88], [-3.87, 10.83, 22.85], [-0.79, 6.59, 22.86], [1.6, 3.64, 22.58], [5.72, 6.57, 22.26], [-0.58, 4.0, 21.88], [1.16, 1.49, 21.8], [0.83, 7.0, 21.29], [-2.71, 12.25, 21.49], [4.85, 3.89, 20.6], [2.98, 6.48, 20.69], [2.05, 3.93, 20.26], [5.23, 6.14, 19.96], [-4.29, 11.93, 19.76], [-0.2, 8.43, 19.57], [-0.22, 2.55, 19.62]], "relaxed_positions_A": [[3.69, 10.44, 7.42], [-1.85, 7.83, 7.4], [-3.69, 7.83, 10.03], [-1.85, 5.22, 10.0], [3.69, 10.45, 12.64], [-1.85, 7.84, 12.64], [-3.75, 7.87, 15.15], [-1.82, 5.24, 15.19], [-3.56, 5.31, 18.01], [-1.76, 7.65, 17.46], [-3.7, 10.44, 7.42], [-1.85, 13.05, 7.4], [-3.69, 13.05, 10.03], [-1.85, 10.45, 10.0], [-3.69, 10.45, 12.64], [-1.85, 13.06, 12.64], [3.65, 2.6, 15.19], [-1.75, 10.48, 15.25], [-3.56, 10.3, 17.81], [-2.03, 13.04, 17.73], [-0.0, 15.66, 7.42], [1.84, 2.6, 7.4], [0.0, 2.6, 10.03], [-5.54, 10.45, 10.0], [0.0, 0.0, 12.64], [1.85, 2.61, 12.64], [-0.05, 2.63, 15.26], [-5.68, 10.49, 15.4], [-7.26, 10.49, 18.53], [1.77, 2.7, 17.64], [-0.0, 5.21, 7.42], [1.84, 7.83, 7.4], [0.0, 7.83, 10.03], [1.84, 5.22, 10.0], [0.0, 5.22, 12.64], [1.85, 7.84, 12.64], [-0.01, 7.82, 15.15], [1.76, 5.17, 15.38], [-0.04, 5.35, 19.23], [1.72, 7.57, 17.59], [-0.0, 10.44, 7.42], [1.84, 13.05, 7.4], [0.0, 13.05, 10.03], [1.84, 10.45, 10.0], [0.0, 10.45, 12.64], [1.85, 13.06, 12.64], [-0.07, 13.15, 15.34], [1.86, 10.46, 15.27], [0.36, 10.57, 17.99], [-5.42, 7.94, 17.7], [3.69, 5.21, 7.42], [5.54, 7.83, 7.4], [3.7, 7.83, 10.03], [5.54, 5.22, 10.0], [3.69, 5.22, 12.64], [5.54, 7.84, 12.64], [3.61, 7.84, 15.18], [5.54, 5.29, 15.4], [3.61, 5.15, 18.01], [-1.93, 2.75, 17.53], [-1.94, 2.86, 29.61], [-0.32, 0.58, 29.63], [-5.29, 9.19, 30.55], [-2.87, 5.79, 30.55], [-4.79, 6.98, 30.68], [1.52, 8.74, 30.99], [-1.04, 12.34, 30.96], [0.69, 10.85, 30.48], [-0.12, 13.53, 29.21], [2.94, 9.2, 29.23], [-2.32, 8.7, 28.56], [2.15, 11.88, 28.4], [-4.5, 9.22, 27.98], [-2.57, 6.48, 27.98], [-2.86, 4.28, 27.6], [-6.66, 9.68, 27.58], [1.09, 9.26, 27.01], [-0.67, 11.74, 27.01], [-1.71, 9.14, 26.43], [1.5, 11.41, 26.27], [-0.74, 14.38, 25.94], [3.56, 8.31, 25.94], [-3.88, 7.62, 25.8], [0.95, 12.82, 24.38], [2.7, 10.36, 24.32], [-1.72, 4.0, 24.4], [-6.61, 10.92, 24.39], [-1.0, 9.62, 24.36], [-2.43, 6.2, 24.39], [-4.8, 9.47, 24.39], [-3.87, 7.62, 22.81], [3.71, 8.37, 22.57], [-0.85, 14.46, 22.82], [1.68, 11.4, 22.46], [-1.72, 9.18, 22.27], [-0.5, 11.86, 22.04], [1.14, 9.24, 21.94], [-6.87, 9.83, 21.09], [-2.6, 4.28, 20.66], [-2.47, 6.57, 20.44], [-4.78, 9.21, 20.49], [2.18, 11.7, 20.14], [-2.58, 8.81, 20.15], [2.54, 9.01, 19.71], [-0.06, 13.08, 19.61], [-1.63, 10.9, 19.75], [-1.94, 10.7, 29.61], [-0.32, 8.42, 29.63], [2.1, 6.58, 30.55], [-2.87, 13.62, 30.55], [2.6, 4.37, 30.68], [-5.87, 11.35, 30.99], [-1.04, 4.5, 30.96], [0.69, 3.01, 30.48], [-0.12, 5.69, 29.21], [-4.45, 11.81, 29.23], [5.07, 6.08, 28.56], [2.15, 4.04, 28.4], [2.89, 6.61, 27.98], [4.82, 3.87, 27.98], [-2.86, 12.12, 27.6], [0.72, 7.06, 27.58], [1.09, 1.42, 27.01], [-0.67, 3.9, 27.01], [5.68, 6.53, 26.43], [1.5, 3.57, 26.27], [-0.74, 6.55, 25.94], [-3.83, 10.92, 25.94], [3.51, 5.01, 25.8], [0.93, 4.98, 24.39], [2.61, 2.55, 24.39], [-1.69, 11.79, 24.45], [0.85, 8.29, 24.41], [-1.04, 1.82, 24.33], [4.97, 3.56, 24.43], [2.77, 7.0, 24.22], [3.56, 4.99, 22.85], [-3.86, 10.85, 22.83], [-0.77, 6.58, 22.84], [1.6, 3.64, 22.56], [5.72, 6.58, 22.23], [-0.57, 4.0, 21.89], [1.17, 1.49, 21.82], [0.8, 6.98, 21.24], [-2.7, 12.28, 21.49], [4.86, 3.9, 20.54], [2.95, 6.49, 20.61], [2.06, 3.93, 20.21], [5.19, 6.15, 19.94], [-4.3, 11.93, 19.76], [-0.21, 8.43, 19.57], [-0.22, 2.51, 19.61]], "largest_force_eV_per_A": 0.029}, "notes_on_the_results": {"warnings": ["The joined cell has rearranged, moving an atom of Tb in TbHg by 1.4 Å and an atom of Pd in Pd₁₆S₇ by 2.7 Å, and another search could end elsewhere.", "Alone, the slab of Pd₁₆S₇ has rearranged, moving an atom of Pd by 2.7 Å, much as in the joined cell. Its bare levels are that slab's, and the work is measured against it."]}, "run_times": ["structure search with the learned potential PET-MAD and D3 (152 atoms): 407 s on 16 vCPUs (AMD EPYC).", "r²SCAN+rVV10 relaxation of a slab in our DFT code, 5 runs (60 to 152 atoms): 132 to 813 s each on 16 vCPUs (Intel Xeon).", "r²SCAN+rVV10 single point of a slab in our DFT code, 2 runs (152 atoms): 322 to 326 s each on 60 vCPUs (AMD EPYC).", "r²SCAN+rVV10 single point of a slab in our DFT code, 3 runs (60 to 92 atoms): 127 to 250 s each on 16 vCPUs (Intel Xeon)."]}